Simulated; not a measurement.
{"material": "CrSi on 6H-SiC(0001)", "family": "contacts to silicon carbide", "design": {"semiconductor": "6H-SiC", "face": "(0001)", "contact": "CrSi"}, "name": "CrSi on 6H-SiC(0001)", "semiconductor": "6H-SiC", "semiconductor_face": "(0001)", "contact": "CrSi", "contact_structure": "FeSi type", "contact_space_group": "P2_13", "spin": "collinear, started from parallel moments", "terminating_element": null, "segregated_element": null, "method": "Periodic cells of alternating semiconductor and contact, each with two interfaces and its own orientation of the contact, which takes the strain. The learned potential PET-MAD chose each cell's endings and arrangement. Our DFT code then relaxed all but the semiconductor's middle in r²SCAN (PAW, 480 eV). That build's own runs of the bulk crystals set its energies and levels against tables of the crystals' lattices, energies of formation and HSE06 band edges. Those tables and the comparison with measurements were made beforehand, with older builds of our DFT code. A barrier joins r²SCAN's Fermi level to the bulk's HSE06 band edges through the electrostatic potential in that middle, with spin–orbit coupling in the valence edge. It is the named face's, and the interface energy is the mean of that face's and the opposite one's. The interface energy is against the bulk semiconductor and the strained contact, whose strain energy is r²SCAN's, at the chemical potentials given, which are in the middle of any range that is left free, and against the pure element for any added atoms. What any stress in that crystal adds to their difference is taken out. The comparison with measurements doesn't test that strain energy. The interface energy with no reservoir has each cell at the potentials that favour it least, of those that the two crystals allow. A relaxation has settled once its forces are under 0.12 eV/Å and the next step promises under 0.03 eV, or once they are under 0.35 eV/Å and two steps have gained under 0.03 eV.", "check_against_measurements": {"summary": "This method failed its comparison with measurements on such contacts. Against 8 published barriers of cleanly laid or reacted contacts on bare 6H-SiC, it was 0.39 eV off (root mean square), and 0.18 eV too high on average. Seven more, on oxygen-covered 3C-SiC, were 0.71 eV too low. Over all 15, the difference between two contacts was 0.51 eV off, which is worse than the 0.41 eV of predicting none, and had the right sign in only 12 of 23 pairs that differ by 0.2 eV or more. Most compounds, and interface energies, are unchecked. The calculated gaps are 0.11 to 0.14 eV under the measured ones in Hara's thesis (Kyoto University). So these values are this method's, and aren't known to be a real contact's.", "properties": {}}, "notes": ["with one cell, the barrier is that of the arrangement found, and another search could give a different one", "on this polar face the barrier is rough, as the potential's slope in the semiconductor's middle is followed in a straight line to the face", "every interface is clean and at 0 K; the search lets the outer 3 to 4 Å of each crystal mix, which for a reactive metal can take up most or all of the contact, as that may be only 11 Å thick", "the search is short and can miss the lowest arrangement, and the barriers have no image lowering or band bending", "the k-mesh is shifted to leave out the zone's centre, so states at a band's very edge aren't sampled; a negative barrier means that the Fermi level lies in the band, and its size is rough", "VASP supplied the band edges' small steps from the k-mesh to the true extrema, and the spin–orbit shift", "the search could add or remove outer atoms, so the element that meets the contact needn't be the one that usually ends this face"], "electron_barrier_eV": 0.91, "hole_barrier_eV": 2.0, "hse06_band_gap_eV": 2.91, "interface_energy_J_per_m2": 1.99, "interface_energy_with_no_reservoir_J_per_m2": 2.27, "values_are": "means over the cells", "cells_without_a_result": 0, "barrier_standard_error_eV": 0.27, "barrier_standard_error_is": "from the 0.27 eV by which such a contact's cells usually scatter", "chemical_potentials_against_the_elements_eV": {"Si": -0.29, "C": -0.42, "Cr": -0.29}, "cells": [{"contact_face": "(111)", "contact_strains_percent": [-5.3, -5.3], "area_angstrom2": 32.8, "formula": "C32Cr16Si52", "electron_barrier_eV": 0.91, "hole_barrier_eV": 2.0, "interface_energy_J_per_m2": 1.99, "rough_electron_barrier_at_the_opposite_face_eV": 1.07, "k_mesh": [6, 6, 1], "largest_force_eV_per_angstrom": 0.055, "relaxation_settled": true, "thickest_mixed_layer_angstrom": 0.0, "contact_atoms": 32, "contact_atoms_over_3.6_angstrom_from_the_semiconductors": 17, "structure_from_the_learned_potential": {"lattice_angstrom": [[6.153, -0.0, 0.0], [-3.077, 5.329, 0.0], [-3.139, 1.779, 33.029]], "species": ["Si", "Cr", "Si", "Si", "Si", "Cr", "Cr", "Cr", "Si", "Si", "Si", "Si", "Si", "C", "C", "C", "C", "Si", "Si", "Si", "Si", "C", "C", "C", "C", "Si", "Si", "Si", "Si", "C", "C", "C", "C", "Si", "Si", "Si", "Si", "C", "C", "C", "C", "Si", "Si", "Si", "Si", "C", "C", "C", "C", "Si", "Si", "Si", "Si", "C", "C", "C", "C", "Si", "Si", "Si", "Si", "C", "C", "C", "C", "Si", "Si", "Si", "Si", "C", "C", "C", "C", "Si", "Si", "Si", "Si", "Cr", "Si", "Si", "Si", "Cr", "Cr", "Cr", "Si", "Cr", "Si", "Si", "Si", "Cr", "Cr", "Cr", "Si", "Cr", "Si", "Si", "Si", "Cr", "Cr", "Cr"], "cartesian_positions_angstrom": [[-1.535, 4.444, -13.153], [4.622, 0.89, -13.096], [3.117, 2.49, -12.292], [0.909, 4.116, -12.29], [0.604, 1.394, -12.285], [-0.792, 3.046, -11.219], [2.384, 0.457, -11.22], [3.034, 4.499, -11.218], [4.618, 0.892, -10.823], [3.028, 2.357, -9.814], [0.526, 1.533, -9.813], [1.06, 4.112, -9.816], [-1.54, 4.442, -9.55], [1.433, 4.417, -7.902], [3.108, 1.878, -7.901], [0.072, 1.697, -7.901], [-1.54, 4.44, -7.739], [-1.479, 2.636, -7.246], [3.07, 0.066, -7.246], [3.021, 5.29, -7.246], [1.538, 2.664, -7.213], [-0.024, -0.015, -5.351], [4.638, 2.652, -5.351], [3.074, 0.027, -5.351], [1.537, 2.664, -5.334], [1.524, 4.444, -4.712], [3.085, 1.786, -4.712], [-1.539, 4.441, -4.732], [0.003, 1.763, -4.712], [1.538, 4.441, -2.831], [3.077, 1.776, -2.831], [-1.538, 4.441, -2.831], [-0.0, 1.776, -2.831], [-0.0, 3.553, -2.204], [1.538, 0.888, -2.204], [3.077, 3.553, -2.204], [4.615, 0.888, -2.204], [-0.0, 3.553, -0.317], [1.538, 0.888, -0.317], [3.077, 3.553, -0.317], [4.615, 0.888, -0.317], [0.0, 0.0, 0.314], [4.615, 2.664, 0.314], [3.077, -0.0, 0.314], [1.538, 2.664, 0.314], [0.0, 0.0, 2.206], [4.615, 2.664, 2.206], [3.077, -0.0, 2.206], [1.538, 2.664, 2.206], [-0.0, 3.553, 2.831], [1.538, 0.888, 2.831], [3.077, 3.553, 2.831], [4.615, 0.888, 2.831], [-0.0, 3.554, 4.723], [1.538, 0.888, 4.722], [3.077, 3.554, 4.722], [4.614, 0.889, 4.725], [1.539, 4.44, 5.347], [3.074, 1.778, 5.345], [-1.538, 4.441, 5.348], [0.002, 1.777, 5.346], [3.071, 1.781, 7.237], [0.003, 1.779, 7.241], [1.54, 4.44, 7.242], [-1.537, 4.44, 7.245], [4.612, 2.658, 7.858], [0.004, 5.335, 7.857], [3.077, 5.332, 7.861], [1.538, 2.668, 7.88], [4.603, 2.647, 9.762], [3.089, 0.009, 9.759], [1.537, 2.671, 9.762], [-0.0, 0.008, 9.769], [-1.528, 4.43, 10.361], [-0.012, 1.778, 10.391], [1.545, 4.461, 10.402], [3.075, 1.767, 10.416], [1.492, 2.685, 11.994], [-0.213, 4.2, 12.602], [3.611, 3.36, 12.673], [0.956, 0.542, 12.727], [2.022, 4.963, 13.456], [3.184, 1.034, 13.484], [-0.814, 2.074, 13.528], [1.472, 2.683, 14.333], [-1.594, 4.445, 14.704], [-0.098, 0.677, 15.4], [3.968, 2.313, 15.444], [0.535, 5.021, 15.426], [2.12, 1.306, 16.186], [2.325, 3.933, 16.192], [-0.029, 2.765, 16.191], [-1.598, 4.444, 17.065], [4.554, 0.892, 17.44], [3.021, 2.478, 18.045], [0.866, 4.1, 18.052], [0.538, 1.421, 18.061], [-0.9, 3.064, 18.933], [2.326, 0.418, 18.93], [3.004, 4.521, 18.932]]}, "structure_relaxed_in_r2scan": {"lattice_angstrom": [[6.153, 0.0, 0.0], [-3.077, 5.329, 0.0], [-3.095, 1.782, 33.22]], "species": ["Si", "Cr", "Si", "Si", "Si", "Cr", "Cr", "Cr", "Si", "Si", "Si", "Si", "Si", "C", "C", "C", "C", "Si", "Si", "Si", "Si", "C", "C", "C", "C", "Si", "Si", "Si", "Si", "C", "C", "C", "C", "Si", "Si", "Si", "Si", "C", "C", "C", "C", "Si", "Si", "Si", "Si", "C", "C", "C", "C", "Si", "Si", "Si", "Si", "C", "C", "C", "C", "Si", "Si", "Si", "Si", "C", "C", "C", "C", "Si", "Si", "Si", "Si", "C", "C", "C", "C", "Si", "Si", "Si", "Si", "Cr", "Si", "Si", "Si", "Cr", "Cr", "Cr", "Si", "Cr", "Si", "Si", "Si", "Cr", "Cr", "Cr", "Si", "Cr", "Si", "Si", "Si", "Cr", "Cr", "Cr"], "cartesian_positions_angstrom": [[-1.538, 4.441, -13.144], [4.616, 0.888, -13.117], [3.089, 2.485, -12.286], [0.918, 4.097, -12.286], [0.607, 1.412, -12.285], [-0.795, 3.023, -11.229], [2.394, 0.464, -11.23], [3.016, 4.506, -11.23], [4.615, 0.888, -10.815], [3.02, 2.346, -9.811], [0.522, 1.54, -9.811], [1.072, 4.107, -9.811], [-1.538, 4.441, -9.576], [1.442, 4.418, -7.899], [3.105, 1.872, -7.899], [0.069, 1.704, -7.899], [-1.538, 4.441, -7.76], [-1.482, 2.643, -7.251], [3.067, 0.06, -7.251], [3.03, 5.291, -7.25], [1.539, 2.665, -7.209], [-0.022, -0.015, -5.349], [4.64, 2.653, -5.35], [3.075, 0.028, -5.35], [1.539, 2.665, -5.327], [1.526, 4.445, -4.715], [3.087, 1.786, -4.715], [-1.538, 4.441, -4.735], [0.003, 1.764, -4.715], [1.538, 4.441, -2.831], [3.077, 1.776, -2.831], [-1.538, 4.441, -2.831], [0.0, 1.776, -2.831], [0.0, 3.553, -2.204], [1.538, 0.888, -2.204], [3.077, 3.553, -2.204], [4.615, 0.888, -2.204], [0.0, 3.553, -0.317], [1.538, 0.888, -0.317], [3.077, 3.553, -0.317], [4.615, 0.888, -0.317], [0.0, 0.0, 0.314], [4.615, 2.664, 0.314], [3.077, 0.0, 0.314], [1.538, 2.664, 0.314], [0.0, 0.0, 2.206], [4.615, 2.664, 2.206], [3.077, 0.0, 2.206], [1.538, 2.664, 2.206], [0.0, 3.553, 2.831], [1.538, 0.888, 2.831], [3.077, 3.553, 2.831], [4.615, 0.888, 2.831], [-0.001, 3.552, 4.72], [1.538, 0.889, 4.72], [3.076, 3.554, 4.719], [4.614, 0.888, 4.722], [1.537, 4.44, 5.348], [3.075, 1.778, 5.347], [-1.539, 4.441, 5.348], [0.001, 1.777, 5.347], [3.074, 1.781, 7.236], [0.002, 1.775, 7.237], [1.534, 4.439, 7.238], [-1.539, 4.441, 7.245], [4.617, 2.659, 7.868], [0.001, 5.336, 7.867], [3.07, 5.328, 7.868], [1.536, 2.665, 7.874], [4.62, 2.654, 9.767], [3.08, 0.012, 9.765], [1.536, 2.666, 9.756], [-0.009, -0.003, 9.769], [-1.536, 4.437, 10.414], [-0.007, 1.766, 10.397], [1.532, 4.452, 10.398], [3.084, 1.777, 10.4], [1.526, 2.67, 11.953], [-0.106, 4.191, 12.658], [3.643, 3.307, 12.684], [1.001, 0.528, 12.7], [2.108, 4.894, 13.541], [3.15, 1.042, 13.545], [-0.706, 2.08, 13.554], [1.522, 2.671, 14.374], [-1.555, 4.447, 14.746], [-0.053, 0.67, 15.494], [4.036, 2.312, 15.503], [0.574, 5.032, 15.5], [2.177, 1.325, 16.281], [2.354, 3.915, 16.279], [0.027, 2.771, 16.281], [-1.556, 4.446, 17.183], [4.597, 0.893, 17.548], [3.058, 2.49, 18.147], [0.907, 4.093, 18.151], [0.594, 1.427, 18.15], [-0.853, 3.053, 19.091], [2.374, 0.425, 19.091], [3.039, 4.532, 19.09]]}}], "notes_on_the_results": {"notes": ["the search could add or remove atoms at the chemical potentials given, as if from a reservoir, and the interface energy includes what that gained; had the two crystals been their only source, with pure elements left over, the same cells would give 2.27 J/m², or less if those elements reacted in turn", "the learned potential has no spin; in r²SCAN the moments were started parallel, and some may have turned over; no other start was tried, though another order may lie lower, and the real crystal may be antiferromagnetic or nonmagnetic"]}, "run_times": ["structure search with the learned potential PET-MAD (100 atoms): 750 s on 16 vCPUs (AMD EPYC).", "r²SCAN relaxation in our DFT code (100 atoms): 4,481 s on 16 vCPUs (Intel Xeon).", "r²SCAN relaxation of a contact's cell in our DFT code (100 atoms): 473 s on 32 vCPUs (Intel Xeon).", "r²SCAN single point of a contact's cell in our DFT code (100 atoms): 125 s on 60 vCPUs (Intel Xeon).", "r²SCAN single point of the bulk semiconductor in our DFT code (12 atoms): 5 s on 16 vCPUs (AMD EPYC).", "r²SCAN single points of the bulk references in our DFT code, 4 runs (1 to 12 atoms): 5 to 21 s each on 8 vCPUs (AMD EPYC, Intel Xeon).", "r²SCAN single points of the bulk references in our DFT code (2 atoms): 4 s on 16 vCPUs (AMD EPYC).", "r²SCAN relaxation of the bulk contact, strained and unstrained, in our DFT code (8 atoms): 509 s on 4 vCPUs (Intel Xeon)."]}